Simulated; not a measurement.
{"formula": "ZnTa2O6", "space_group": "C2/m", "property": "Seebeck coefficient against doping and temperature", "of": {"carriers": "electrons"}, "method": {"name": "Boltzmann equation at a constant relaxation time, on HSE06's bands with spin–orbit coupling, as our own script fitted them to its levels and r²SCAN's", "program": "The DFT code and BoltzTraP2 26.3.1", "known_error": "In our only tests with gaps over 1 eV in r²SCAN, on three oxides and TiCoSb, whose gaps reach 2.2 eV, it fell short of all 14 measured coefficients, typically by a third."}, "notes": ["BoltzTraP2 interpolated the bands from 375 k-points that symmetry leaves distinct, and misses further points near the edges by about 1 meV.", "Each mass is that of one parabolic band with as many electrons and the same conductivity or Seebeck coefficient.", "The values without an axis are for grains of all orientations side by side. In so low a symmetry the axes are the conductivity's principal ones, which are found anew at each doping and temperature.", "While one sign of carrier conducts, the coefficient depends on how the relaxation time changes with energy, and not on its length. The second set of values has scattering in proportion to the density of states, which in doped crystals missed measurements by more, nearly always falling short, and sometimes had the wrong sign.", "Doping only moves the Fermi level in the static crystal's bands, which is crude at 10²¹ per cm³. Phonon drag and polarons are left out, and whether the crystal can be so doped or so heated isn't calculated.", "The remaining notes are on the crystal's structure and ground state.", "In a wide-gap oxide of Ti, V, Nb, Ta, Mo or W, the gap in r²SCAN is typically 0 to 15% below the measured edge of absorption, by our tests."], "caution": "Some of these results are doubtful; see the notes after them.", "values": {"net_doping_per_cm3": [1e+18, 1e+19, 1e+20, 1e+21], "seebeck_coefficient_microvolt_per_K": {"300 K": [-725, -528, -336, -165], "600 K": [-817, -618, -420, -226], "900 K": [-848, -649, -451, -253]}, "seebeck_coefficient_with_scattering_by_density_of_states_microvolt_per_K": {"300 K": [-539, -342, -162, -68], "600 K": [-716, -518, -324, -162], "900 K": [-798, -599, -403, -219]}, "seebeck_coefficient_by_axis_microvolt_per_K": {"best conducting": {"300 K": [-754, -556, -361, -178], "600 K": [-829, -630, -432, -235], "900 K": [-852, -654, -455, -256]}, "second": {"300 K": [-687, -490, -302, -136], "600 K": [-785, -587, -389, -196], "900 K": [-829, -631, -433, -237]}, "third": {"300 K": [-682, -485, -299, -148], "600 K": [-802, -603, -406, -217], "900 K": [-846, -648, -450, -254]}}, "conductivity_over_relaxation_time_1e18_per_ohm_m_s": {"300 K": [0.016, 0.16, 1.5, 14], "600 K": [0.011, 0.11, 1.1, 10], "900 K": [0.0091, 0.091, 0.9, 8.7]}, "conductivity_over_relaxation_time_by_axis_1e18_per_ohm_m_s": {"best conducting": {"300 K": [0.027, 0.27, 2.7, 26], "600 K": [0.023, 0.23, 2.3, 22], "900 K": [0.019, 0.19, 1.9, 18]}, "second": {"300 K": [0.012, 0.12, 1.1, 8.6], "600 K": [0.0065, 0.065, 0.64, 5.6], "900 K": [0.0046, 0.046, 0.46, 4.2]}, "third": {"300 K": [0.0082, 0.081, 0.75, 5.5], "600 K": [0.0046, 0.046, 0.45, 4.1], "900 K": [0.0036, 0.036, 0.36, 3.4]}}, "fermi_level_above_the_conduction_band_bottom_eV": {"300 K": [-0.13, -0.07, -0.01, 0.06], "600 K": [-0.35, -0.23, -0.11, 0.02], "900 K": [-0.59, -0.41, -0.23, -0.04]}, "conductivity_mass_in_electron_masses": {"300 K": [1.8, 1.8, 1.8, 2.1], "600 K": [2.5, 2.5, 2.5, 2.7], "900 K": [3.1, 3.1, 3.1, 3.3]}, "seebeck_mass_in_electron_masses": {"300 K": [6.0, 6.0, 6.3, 7.1], "600 K": [6.1, 6.1, 6.1, 6.0], "900 K": [5.2, 5.2, 5.2, 5.0]}, "highest_power_factor_over_relaxation_time_1e10_W_per_m_K2_s": {"300 K": 37, "600 K": 53, "900 K": 55}, "doping_at_that_power_factor_per_cm3": {"300 K": 1e+21, "600 K": 1e+21, "900 K": 1e+21}, "seebeck_coefficient_at_that_power_factor_microvolt_per_K": {"300 K": -165, "600 K": -226, "900 K": -253}, "gap_of_these_bands_eV": 5.61}, "structure": {"cell": {"a": 9.814, "b": 3.78, "c": 6.5, "beta": 114.23}, "sites": [["Zn", "2a", 0, 0, 0], ["Ta", "4i", 0.1822, 0, 0.6461], ["O", "4i", 0.012, 0, 0.7088], ["O", "4i", 0.3035, 0, 0.431], ["O", "4i", 0.3444, 0, 0.9103]], "relaxed_in": "r²SCAN", "starting_structure": "a guess, made by putting other elements into a known structure and scaling its cell"}, "ground_state": {"method": "r²SCAN", "program": "dft", "energy_above_hull_meV_per_atom": 78, "magnetic_order": "none"}, "notes_on_the_results": {"notes": ["The bands are r²SCAN's, corrected by a fit to HSE06's own levels at 61 k-points. Near the edges the fit misses a point that is left out of it by about 2 meV, on average.", "The bands have a gap of 5.61 eV, against a gap of 4.41 eV in r²SCAN with spin–orbit coupling.", "Within 0.3 eV of their bottom, the conduction bands have minima at the zone-boundary point k = (1, 0, 0) (one valley), at a point near k = (0.56, 0.36, −0.63) (4 valleys, 0.04 eV higher), at the zone-boundary point k = (1, 0, −0.5) (one valley, 0.08 eV higher) and at a point near k = (0.89, 0, −0.1) (2 valleys, 0.22 eV higher). Here k is in the reciprocal axes of the conventional cell. Valleys with a barrier of under 15 meV between them count as one.", "The highest power factor is sought among the dopings of 10¹⁷ to 10²¹ per cm³ that give the coefficient the carriers' own sign, and leave the Fermi level within 0.5 eV of the gap. At 300, 600 and 900 K it is still rising at one of those limits.", "The remaining notes are on the crystal's structure and ground state.", "The crystal lies 78 meV per atom above another structure of this formula, a measured one (COD 2002311) in space group Pbcn."]}, "run_times": {"this_property": ["r²SCAN+SOC single point with band energies, 5 runs (9 atoms, 100 k-points): from 9 s (bands at 13 k-points) to 27 s (bands at 109 k-points) on 16 vCPUs (Intel Xeon), summing to 81 s.", "Gaussian-process model of a hybrid's correction to the bands, 3 runs: 2 s each on 4 vCPUs (AMD EPYC), summing to 6 s.", "HSE06+SOC single point with band energies, 2 runs (9 atoms, 36 k-points, light settings): 50 s (bands at 20 k-points) and 56 s (bands at 28 k-points) on 16 vCPUs (Intel Xeon).", "BoltzTraP2, band interpolation and Boltzmann transport (9 atoms, 9 bands, 375 irreducible k-points): 6 s on 4 vCPUs (AMD EPYC).", "BoltzTraP2, band interpolation and search for valleys (9 atoms, 9 bands, 375 irreducible k-points): 3 s on 4 vCPUs (AMD EPYC).", "Together these used 51 vCPU-minutes."]}}